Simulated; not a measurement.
{"formula": "Fe2Rh4Pt3", "space_group": "P-1", "property": "band gap", "method": {"name": "HSE06, without phonons or spin–orbit coupling", "program": "dft", "known_error": "In our tests HSE06 closed several narrow gaps, of up to 0.3 eV, and an optical one of 0.75 eV. A zero can also be false where the real crystal has a lower symmetry."}, "notes": ["The remaining notes are on the crystal's structure and ground state.", "r²SCAN puts the magnetic metals Cr, Fe and Co too low in energy beside many of their compounds, so one that has been made can seem unstable, most of all where that element is among its competing phases.", "r²SCAN can give a metal moments that are too large, or that the real one lacks, and can choose the wrong order."], "values": {"band_gap_eV": 0.0}, "structure": {"cell": {"a": 4.67, "b": 4.708, "c": 6.606, "alpha": 89.48, "beta": 89.15, "gamma": 60.57}, "sites": [["Fe", "2i", 0.3263, 1.0004, 0.3301], ["Rh", "2i", 0.3378, 0.3313, 1.0002], ["Rh", "2i", 0.3461, 0.6703, 0.6621], ["Pt", "1a", 0, 0, 0], ["Pt", "2i", 0.012, 0.3255, 0.6616]], "relaxed_in": "r²SCAN", "starting_structure": "a calculated one from the Alexandria database"}, "ground_state": {"method": "r²SCAN", "program": "dft", "energy_above_hull_meV_per_atom": 77, "band_gap_eV": 0.0, "band_gap_with_spin_orbit_eV": 0.0, "magnetic_order": "antiferromagnetic"}, "run_times": {"this_property": ["HSE06 single point with band energies (18 atoms, 60 k-points, bands at 14 k-points, spin-polarised): 3.6 min on 16 vCPUs (AMD EPYC).", "HSE06 single point (18 atoms, 60 k-points, spin-polarised): 2.8 min on 16 vCPUs (AMD EPYC).", "Together these used 1.7 vCPU-hours."]}}